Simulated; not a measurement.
{"formula": "PuIrH3", "space_group": "P-1", "property": "effective masses", "method": {"name": "r²SCAN without spin–orbit coupling or phonons, as the bare bands' conductivity masses, averaged over each edge's carriers at 300 K", "program": "The DFT code and BoltzTraP2 26.3.1", "known_error": "Our tests don't cover masses that fail their checks, or that are from a gap under 0.1 eV."}, "notes": ["Carrier masses, by BoltzTraP2 on the DFT code's bands in r²SCAN without spin–orbit coupling, whose gap is 0.07 eV. They are averaged over the carriers in all of a band edge's valleys at 300 K, with one relaxation time. Below, k is in the reciprocal axes of the conventional cell. The figures in these notes are only a guide, and aren't given as values.", "In reality an actinide's 5f bands are much changed by spin–orbit coupling and by correlation, which are left out, so the figures for any edge that is made of them are only a rough guide.", "The remaining notes are on the crystal's structure and ground state.", "A partly filled 5f shell has several states in r²SCAN, and a calculation can end in one that is up to 0.1 eV per atom above the lowest, with another gap and another ranking of the magnetic orders. An order of the 5f electrons can distort a crystal far more here than it really does: in our tests it strained a cubic one by 3.5%.", "r²SCAN puts the filled 5f levels of plutonium too high and the empty ones too low, so the real gap may be much wider than r²SCAN's.", "r²SCAN can choose the wrong magnetic order, or give one to a crystal that really has none."], "caution": "Some of these results are doubtful; see the notes after them.", "structure": {"cell": {"a": 6.086, "b": 6.167, "c": 6.181, "alpha": 95.71, "beta": 103.17, "gamma": 103.34}, "sites": [["Pu", "2i", 0.2414, 0.0582, 0.3105], ["Pu", "2i", 0.2459, 0.5676, 0.8142], ["Ir", "2i", 0.3366, 0.583, 0.3335], ["Ir", "2i", 0.341, 0.0849, 0.836], ["H", "2i", 0.1295, 0.3988, 0.4111], ["H", "2i", 0.1298, 0.6614, 0.1527], ["H", "2i", 0.1335, 0.9056, 0.9145], ["H", "2i", 0.1344, 0.1614, 0.653], ["H", "2i", 0.3378, 0.3787, 0.1284], ["H", "2i", 0.3403, 0.7885, 0.5389]], "relaxed_in": "r²SCAN", "starting_structure": "a calculated one from the Alexandria database"}, "values": {"electron_mass_mₑ": null, "hole_mass_mₑ": null}, "ground_state": {"method": "r²SCAN", "program": "dft", "energy_above_hull_meV_per_atom": 0, "magnetic_order": "ferromagnetic", "kind_of_order_is_decided_in_this_method": false}, "notes_on_the_results": {"notes": ["Electrons, whose edge lies at a point near k = (0.08, 0.19, 0.4): 0.31 mₑ at 6° from [011], 0.68 at 10° from the normal to the bc plane and 2.33 at 11° from [01−1], with a harmonic mean of 0.59. Their density-of-states mass, that of one band with both spins which would hold as many carriers as all their valleys do, is 0.74 mₑ. At the edge's own wavevector, the next band of its spin lies 0.24 eV higher. Among the states within 0.1 eV of the edge, that vertical distance falls to about 0.08 eV. The other spin's edge lies about 0.47 eV higher.", "Holes, whose edge lies at the zone-boundary point k = (0.5, 0, 0): 1.66 mₑ at 18° from [01−1], 2.34 at 21° from [111] and 6.08 at 11° from [1−1−1], with a harmonic mean of 2.51. Their density-of-states mass, that of one band with both spins which would hold as many carriers as all their valleys do, is 1.75 mₑ. At the edge's own wavevector, the next band of its spin lies 0.18 eV lower. Among the states within 0.1 eV of the edge, that vertical distance falls to about 0.05 eV. The other spin's edge lies about 0.53 eV lower.", "With a gap under 0.1 eV the masses are unsure, since a slight error in the levels could close it, or change a light mass greatly.", "The remaining notes are on the crystal's structure and ground state.", "The crystal's relaxation began in space group Cmcm with 10 atoms in the primitive cell, and didn't keep that symmetry.", "The ground state's moments on plutonium are the spins alone, without the orbital moments that spin–orbit coupling brings. The real moments on plutonium, and their order, may be quite different, or they may vanish.", "The magnetic order is undecided, since the lowest states are too close to rank with confidence.", "The gap depends on the order: in r²SCAN and on the same k-points, another state, with opposed spins and no net moment, has a gap that is 0.11 eV wider."]}, "run_times": {"this_property": ["r²SCAN single point with band energies, 6 runs (20 atoms, 180 k-points, spin-polarised): from 11 min (bands at 141 k-points) to 17 min (bands at 1 k-point) on 16 vCPUs (Intel Xeon), summing to 90 min.", "BoltzTraP2, band interpolation and Boltzmann transport (20 atoms, 15 bands, 645 irreducible k-points): 14 s on 4 vCPUs (AMD EPYC).", "Together these used 24 vCPU-hours."]}}